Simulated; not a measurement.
{"step": "RhH(PF3)3* → RhH(PF3)2* + PF3*", "face": "RhAl(110)", "about": "Part of a network of reactions for the thermal atomic layer deposition of RhAl on itself. The slab was cut from the crystal at rev-vdW-DF2's lattice (a = 2.990 Å), and is 6.4 Å thick, with its lowest 50% of atoms held and Al and Rh outermost. In rev-vdW-DF2 it had the lowest surface energy of 8 endings of 5 low-index faces that aren't polar, each in its smallest cell, at chemical potentials midway between those of the film's equilibria with its two neighbouring solids. In rev-vdW-DF2's tests of this slab with Cl, CO and an adatom, a finer k-mesh than the energies' moved an energy of adsorption by up to 0.04 eV (2.3%), a wider cell (where the site was the same) by 0.009 eV (0.5%), and more held layers by 0.06 eV (3.7%), where the percentages are of those energies' mean size.", "method": "Plane-wave PAW DFT in our DFT code. rev-vdW-DF2 made the structures and vibrations, from starts that learned potentials proposed, and r²SCAN+rVV10, optB88-vdW and RPBE are single points on those structures. optB88-vdW is close kin to rev-vdW-DF2, so their agreement shows little, and RPBE has no dispersion, so it binds large fragments too weakly. A star marks what is adsorbed. Each fragment is alone in its cell on a clean face, where a film that grows is crowded and rough. Energies are electronic, with no zero-point energy unless they say so. The slab is Al56Rh56, with its lowest 56 atoms held, in a cell of 1.77 nm² by 25 Å, with a dipole correction. Its k-mesh is 2×2 shifted for structures and 2×2 shifted for energies, which are extrapolated from a Gaussian smearing of 0.2 eV. Each energy had a search for lower electronic states. rev-vdW-DF2's also tested for a magnet, and the other methods have spin only where it found one. Wavenumbers are with the slab held still, so by the reduced mass the stretch of a bond to one of its atoms is too low, by up to about half where that atom is much the lighter. Reactants and products are each at their lowest found, and apart, from runs that aren't among those timed here. Atoms count as bonded within 1.22 times the sum of their covalent radii plus 0.1 Å, and hollows of different stacking aren't told apart.", "search": "The learned potential PET-MAD began 36 scans and 80 guesses with the bonds half made, and refined the lowest, which it also tried at 24 other places. Another learned potential climbed from 32 copies of the lowest tops. DFT tried 2 of the lowest paths, and a lower one may exist. Moves between sites and conformers are taken to be faster than the step. One calculator jumped between all these structures, which is the likely cause of any warning on its trajectory's energy.", "known_errors": ["Against 15 barriers of small molecules on Ru, Rh, Ir and NiAl, derived from measurements (three are those of functionals that match molecular beams, one of them RPBE), the mean absolute error was 0.41 eV (46% of the mean size) in rev-vdW-DF2, 0.50 (55%) in r²SCAN+rVV10, 0.35 (39%) in optB88-vdW and 0.16 (18%) in RPBE. On average rev-vdW-DF2 put the 7 from the gas 0.56 eV (77%) too low, the 5 splittings on the surface 0.29 eV (31%) too low and the 3 recombinations 0.28 eV (22%) too high. In rev-vdW-DF2, 29 differences between them of over 0.2 eV (0.87 on average) were 58% off, and 86% had the right sign. So rev-vdW-DF2 missed our pass mark (0.2 eV and 25%, with differences under 50% off and 85% right in sign). RPBE met it. Trends between faces are barely tested. No measured case had a halogen, a precursor or a large ligand, or was on Mo or a silicide.", "In all 26 whole reactions that were checked against tabulated enthalpies (of metal halides, carbonyls and RuO₄), all four methods put the way from the gaseous precursor to the film too far uphill, by a mean 1.6 to 1.9 eV a molecule (47% to 57% of the mean size). Their spread doesn't show this error, and how it's shared among the steps is unknown.", "A random 162 steps were searched again on PET-MAD alone, about three times as hard and from another seed. In rev-vdW-DF2 its top was over 0.1 eV lower (about 14% of a typical barrier) in 24, and that much higher in 11. Only 10 of the lower ones were converged saddles that lead to the products, and those were at most 0.5 eV lower.", "As a test of the program alone, VASP made r²SCAN+rVV10 single points on the same structures for 1099 steps of smaller fragments without spin. Its barriers differed from our DFT code's by a mean 0.004 eV (0.6% of their mean size), and by at most 0.03."], "outcome": "The top is a saddle that was converged on DFT's forces, with a negative curvature along its mode. DFT relaxations from its two sides gave the structures before and after it. Those could stop at 0.05 eV/Å, so either may be a shelf and no true minimum.", "top_above_the_reactants_eV": {"rev-vdW-DF2": 0.77, "r²SCAN+rVV10": 0.92, "optB88-vdW": 0.71, "RPBE": 0.67, "range": "0.25 eV, 33% of their mean size (0.21 eV without RPBE)"}, "reaction_energy_eV": {"rev-vdW-DF2": -0.69, "r²SCAN+rVV10": -0.75, "optB88-vdW": -0.66, "RPBE": -0.88, "range": "0.22 eV, 30% of their mean size (0.09 eV without RPBE)", "signs": "agree"}, "rates": {"about": "By transition-state theory, at kT/h over the highest in free energy of the top and the two sides, with no tunnelling, diffusion or count of equivalent paths. Where two fragments meet, a constant is per site, and is to be multiplied by both coverages. The adsorbate's atoms vibrate harmonically on a rigid slab, with imaginary modes and those under 50 cm⁻¹ raised to that, which understates the entropy of what is loosely bound.", "°C": [200, 300, 400], "forward": {"rev-vdW-DF2_zero_point_change_to_the_top_eV": 0.0, "rev-vdW-DF2_prefactor_over_the_top_at_300_°C_per_s": "1.6e+13", "log10_rate_constant_per_s": {"rev-vdW-DF2": [5.0, 6.5, 7.5], "r²SCAN+rVV10": [3.4, 5.1, 6.3], "optB88-vdW": [5.7, 7.0, 7.9], "RPBE": [6.0, 7.3, 8.2], "range": [2.6, 2.2, 1.9], "range_without_RPBE": [2.3, 1.9, 1.6]}}, "backward": {"rev-vdW-DF2_zero_point_change_to_the_top_eV": -0.02, "rev-vdW-DF2_prefactor_over_the_top_at_300_°C_per_s": "9.4e+12", "log10_rate_constant_per_s": {"rev-vdW-DF2": [-2.3, 0.4, 2.3], "r²SCAN+rVV10": [-4.7, -1.6, 0.6], "optB88-vdW": [-1.4, 1.1, 2.9], "RPBE": [-3.4, -0.5, 1.5], "range": [3.3, 2.7, 2.3], "range_without_RPBE": [3.3, 2.7, 2.3]}}}, "in_rev-vdW-DF2": {"apart": {"RhH(PF3)3*": "Rh to 2 Al and 2 Rh; P to 1 Rh; H to 1 Rh", "RhH(PF3)2*": "Rh to 2 Al and 2 Rh; H to 1 Rh", "PF3*": "P to 1 Rh"}, "along_the_path": {"before": {"eV_against_the_top_on_the_structures_mesh": -0.76, "parting_Rh1–P11_Å": 2.25, "bonded": "Rh to 2 Al and 2 Rh; P to 1 Rh; H to 1 Rh"}, "top": {"eV_against_the_top_on_the_structures_mesh": 0.0, "parting_Rh1–P11_Å": 2.79, "bonded": "Rh to 2 Al and 2 Rh; H to 1 Rh"}, "after": {"eV_against_the_top_on_the_structures_mesh": -1.31, "parting_Rh1–P11_Å": 3.96, "bonded": "Rh to 2 Al and 2 Rh; P to 1 Rh (×2); H to 1 Rh"}}, "at_the_top": {"bonds_to_the_slab_Å": {"Rh1–Al(s)": [2.53, 2.57], "Rh1–Rh(s)": [2.91, 3.05], "H14–Rh(s)": [1.69]}, "own_bonds_Å": {"Rh1–P3": 2.21, "F2–P3": 1.59, "P3–F4": 1.58, "P3–F5": 1.58, "Rh1–P7": 2.22, "F6–P7": 1.57, "P7–F8": 1.58, "P7–F9": 1.58, "Rh1–P11": 2.79, "F10–P11": 1.6, "P11–F12": 1.59, "P11–F13": 1.61, "Rh1–H14": 1.82}, "bader_charge_e": -0.84, "bader_charges_e": {"Rh1": -0.63, "F2": -0.79, "P3": 2.38, "F4": -0.81, "F5": -0.81, "F6": -0.78, "P7": 2.45, "F8": -0.8, "F9": -0.79, "F10": -0.79, "P11": 2.28, "F12": -0.8, "F13": -0.8}, "work_function_eV": {"clean": 5.02, "with_it": 5.28}, "d_band_centre_of_the_bonded_atoms_when_clean_eV": -1.62, "largest_move_of_a_slab_atom_Å": 0.14, "wavenumbers_cm-1": "106i 25 28 30 32 40 43 54 58 68 83 85 102 119 129 170 178 198 214 245 279 302 314 340 345 351 381 444 478 491 556 728 744 777 786 793 814 816 835 846 967 1522", "structure_Å": "Rh1 0.00 0.00 1.94; F2 1.17 -1.36 4.48; P3 1.26 -1.54 2.90; F4 0.91 -3.08 2.92; F5 2.84 -1.60 2.86; F6 -1.29 0.63 4.93; P7 -1.56 -0.03 3.53; F8 -2.98 0.60 3.26; F9 -2.03 -1.45 4.04; F10 1.70 1.60 4.09; P11 1.25 2.36 2.76; F12 0.00 3.15 3.34; F13 2.33 3.53 2.95; H14 -1.06 1.42 1.50; Al(s) 1.33 0.71 -0.13; Al(s) -1.19 -1.05 -0.02; Rh(s) 1.30 -1.85 -0.10; Rh(s) -1.18 1.61 -0.17"}}, "notes": ["Whatever has over nine atoms other than H is in a wider cell than the rest. Each energy is taken against its own cell's clean slab."], "run_times": ["a search for a fragment's poses with the learned potential PET-MAD (126 atoms): 968 s on 16 vCPUs (AMD EPYC).", "a search for a step's saddles with the learned potential PET-MAD (126 atoms): 3,823 s on 16 vCPUs (AMD EPYC).", "rev-vdW-DF2 search for a saddle and its ends in our DFT code, with the learned potential PET-MAD choosing the steps, 2 runs (126 atoms): 1,133 to 2,851 s each on 16 vCPUs (AMD EPYC, Intel Xeon).", "rev-vdW-DF2 relaxation of a slab in our DFT code (112 atoms): 67 s on 16 vCPUs (AMD EPYC).", "rev-vdW-DF2 single point on a slab in our DFT code, with a search for lower electronic states, 3 runs (112 to 126 atoms): 44 to 496 s each on 16 vCPUs (AMD EPYC).", "r²SCAN+rVV10 single point on a slab in our DFT code, with a search for lower electronic states, 2 runs (112 to 126 atoms): 184 to 207 s each on 16 vCPUs (AMD EPYC).", "optB88-vdW single point on a slab in our DFT code, with a search for lower electronic states, 2 runs (112 to 126 atoms): 58 to 68 s each on 16 vCPUs (AMD EPYC, Intel Xeon).", "RPBE single point on a slab in our DFT code, with a search for lower electronic states, 2 runs (112 to 126 atoms): 45 to 111 s each on 16 vCPUs (AMD EPYC, Intel Xeon).", "searches for saddles and their ends with a learned potential, and not DFT (126 atoms): 15 s on one shared H100.", "rev-vdW-DF2 force constants of an adsorbate by finite differences in our DFT code, 3 runs (126 atoms): 662 to 2,198 s each on 16 vCPUs (AMD EPYC, Intel Xeon)."]}